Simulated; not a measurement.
{"formula": "CsNaFeBr4", "space_group": "P-1", "property": "band gap", "method": {"name": "HSE06, without phonons or spin–orbit coupling", "program": "dft", "known_error": "In our tests on 44 magnetic insulators of 3d metals, HSE06 missed the measured gap, mostly an edge of absorption, by 0.7 eV on average, and was usually too wide."}, "notes": ["Excitations within a partly filled d shell can absorb light far below this gap.", "Coordinates of k are in the reciprocal axes of the conventional cell.", "The remaining notes are on the crystal's structure and ground state.", "r²SCAN+U+rVV10 can choose the wrong magnetic order, or give one to a crystal that really has none.", "With a U, an order of the d orbitals can distort a crystal far more than it really does."], "values": {"band_gap_eV": 3.57, "gap_type": "indirect, but nearly direct", "valence_top_at": "zone-boundary point k = (0.5, −0.5, 0)", "conduction_bottom_at": "zone-boundary point k = (0, 0.5, −0.5)", "least_direct_gap_eV": 3.6, "least_direct_gap_at": "zone-boundary point k = (0.5, 0.5, −0.5)", "sizes_of_the_largest_moments_within_atomic_spheres_μB": {"Fe": 3.52}}, "structure": {"cell": {"a": 6.767, "b": 7.468, "c": 9.678, "alpha": 90.72, "beta": 108.8, "gamma": 90.29}, "sites": [["Cs", "2i", 0.2438, 0.2548, 0.0622], ["Na", "2i", 0.1918, 0.2505, 0.535], ["Fe", "2i", 0.2179, 0.7542, 0.3223], ["Br", "2i", 0.0312, 0.5013, 0.7127], ["Br", "2i", 0.0332, 0.9964, 0.7155], ["Br", "2i", 0.364, 0.7566, 0.1223], ["Br", "2i", 0.4564, 0.7496, 0.5693]], "relaxed_in": "r²SCAN+U+rVV10 (U = 2.5 eV on Fe)", "starting_structure": "a calculated one from the Alexandria database"}, "ground_state": {"method": "r²SCAN+U+rVV10", "program": "dft", "energy_above_hull_meV_per_atom": 68, "band_gap_eV": 2.88, "magnetic_order": "antiferromagnetic"}, "notes_on_the_results": {"notes": ["The remaining notes are on the crystal's structure and ground state.", "The crystal's relaxation began in space group P2_1/m with 14 atoms in the primitive cell, and didn't keep that symmetry."]}, "run_times": {"this_property": ["HSE06 single point with band energies (14 atoms, 18 k-points, bands at 6 k-points, spin-polarised): 76 s on 16 vCPUs (Intel Xeon)."]}}